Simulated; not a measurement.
{"formula": "K3PaV2S6", "space_group": "C2/m", "property": "refractive index and optical absorption", "method": {"name": "r²SCAN by independent particles, moved to HSE06's gap, without excitons, local fields, phonons or spin–orbit coupling", "program": "dft", "known_error": "We have no test on magnets, and in our tests on 54 other crystals with direct gaps over 1.2 eV, it missed the refractive index measured below the gap by 3% on average."}, "notes": ["Spin–orbit coupling, which is left out, narrows the band gap by an estimated 0.15 eV, and may move the onsets by as much.", "HSE06 can open a false gap in a magnetic chalcogenide, pnictide or intermetallic compound of V, Cr, Fe, Co or Ni that is really a metal, or make a real gap far too wide: in one of our tests three times the measured one.", "The onsets share the error of HSE06's gap. In our tests on 44 magnetic insulators of 3d metals, HSE06 missed the measured gap, mostly an edge of absorption, by 0.7 eV on average, and was usually too wide.", "Coordinates of k are in the reciprocal axes of the conventional cell.", "The remaining notes are on the crystal's structure and ground state.", "Few compounds of Pa have been made, so a missing competing phase is likelier than usual.", "With spin–orbit coupling a gap in r²SCAN is usually too narrow, so it needn't be nearer the real one than the gap without.", "r²SCAN can choose the wrong magnetic order, or give one to a crystal that really has none."], "caution": "Some of these results are doubtful; see the notes after them.", "structure": {"cell": {"a": 6.544, "b": 11.336, "c": 7.657, "beta": 106.56}, "sites": [["K", "2a", 0, 0, 0], ["K", "4g", 0, 0.3337, 0], ["Pa", "2d", 0, 0.5, 0.5], ["V", "4h", 0, 0.1667, 0.5], ["S", "4i", 0.2199, 0, 0.6935], ["S", "8j", 0.2369, 0.3277, 0.6937]], "relaxed_in": "r²SCAN", "starting_structure": "a calculated one from the Alexandria database"}, "values": {"refractive_index_at_long_wavelengths": 2.35, "electronic_permittivity": 5.54, "refractive_index_at_589_nm": 2.6, "refractive_index_at_589_nm_by_polarisation": {"perpendicular to the ab plane": 2.27, "along b": 2.75, "along a": 2.75}, "birefringence_at_long_wavelengths": 0.282, "birefringence_at_589_nm": 0.483, "abbe_number": null, "onset_of_direct_absorption_at_1_per_μm_eV": 2.45, "onset_above_band_gap_eV": 0.02, "onset_of_direct_absorption_at_10_per_μm_eV": 2.66, "direct_absorption_at_589_nm_per_μm": 0, "efficiency_of_an_ideal_solar_cell_0.5_μm_thick_by_direct_absorption_percent": 12.4}, "ground_state": {"method": "r²SCAN", "program": "dft", "energy_above_hull_meV_per_atom": 11, "magnetic_order": "antiferromagnetic"}, "notes_on_the_results": {"notes": ["Every transition is moved up by 1.33 eV, which makes the least direct gap 2.45 eV, as in HSE06. That is also its band gap, to within 0.02 eV.", "The transition across r²SCAN's least direct gap, at the zone-boundary point k = (0, 0, 0.5), is weak: its Kane energy 2|p|²/m is 0.05 eV, as a mean over polarisations. That is summed over the 2 transitions within about 0.03 eV of the lowest. No transition at that point up to 3.0 eV higher has a mean Kane energy of 1 eV.", "Up to 9 eV, the mean ε₂, smoothed by 0.1 eV, has 5 peaks, of which the lowest in energy and the most prominent are 5.5 at 3.0 eV, 4.1 at 4.9 eV, 6.6 at 5.9 eV and 7.5 at 6.9 eV.", "The mean index rises by 0.2782 from 656 to 486 nm, for an Abbe number of 5.8, which doesn't count, since the crystal absorbs at or near those wavelengths.", "Sunlight (AM1.5G) offers 7.1 mA/cm² above the band gap of 2.43 eV, of which a film 500 nm thick on a mirror, with no reflection at its front, absorbs 6.3. With only the radiative loss of a perfect absorber with that gap, a film's efficiency would be 12.4%. That is as uncertain as the absorption near the edge.", "The shift exceeds the gap that it corrects, so the strength of the absorption near the edge is uncertain. Where that absorption is strong, the index is uncertain too, even at long wavelengths. In a magnet one shift for all transitions is crude, and those within an ion's own shell, which colour many such crystals, are missing. If p, d or f levels of Pa form a band edge, spin–orbit coupling mixes them, which can brighten a weak or forbidden transition, though not one that parity forbids. r²SCAN misplaces the f levels of Pa, so the transitions from or to them are unreliable.", "The remaining notes are on the crystal's structure and ground state.", "Without a U, the gap in r²SCAN of a compound with moments on an open d shell can be several times too narrow."]}, "run_times": {"this_property": ["HSE06 single point with band energies (12 atoms, 30 k-points, bands at 7 k-points, spin-polarised): 5.4 min on 16 vCPUs (Intel Xeon).", "r²SCAN single point with independent-particle optics, 2 runs (12 atoms, 180 k-points, spin-polarised): 2.4 min (1 k-point for the optics, 40 empty bands) and 26 min (74 empty bands, k·p interpolation between the k-points) on 16 vCPUs (Intel Xeon).", "Together these used 8.9 vCPU-hours."]}}